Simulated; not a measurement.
{"material": "amorphous SiO₂/largely crystalline HfO₂ with an oxide layer of 50% Dy and 50% Lu", "family": "dipole layers between amorphous silica and largely crystalline hafnia", "design": {"dopant": "Lu", "codopant": "Dy", "share": 50}, "added_cations_1e14_per_cm2": {"Dy": 3.63, "Lu": 3.63}, "method": "Learned potentials made this structure. NEP89 quenched the two films, and PET-MAD relaxed them, and then, with every mass set to 25 u, melted the middle of the stack at 5000 K, held it at 3200 K for 4.5 ps, cooled it to 1400 K in 9 ps and then to 100 K, and relaxed it. r²SCAN in our DFT code at 500 eV (PAW, Γ point, dipole correction) then relaxed it for up to 12 steps, towards 0.12 eV/Å. Atoms tagged 0 stayed where the potentials put them, and those tagged 2 moved as one body. The undoped stacks' and crystalline oxides' values were calculated beforehand in our DFT code, with the same PAW files. A threshold shift is the vacuum step of a blank, which is the same stack with a layer of HfO₂, less this stack's. The learned potential is poor for open 4f shells, so it melted Y in place of Dy, and only the DFT relaxation tells the two apart. There Dy is trivalent, with its 4f electrons held in the core, so their levels are left out of the gap.", "check_against_measurements": "This method missed its check: for six elements, differences between mean shifts were 0.32 V off, where 0.25 was allowed and predicting no change gives 0.44. That supports a large change's direction, and not its size. The other quantities are unchecked. Measured with Dy alone, in other stacks: about −0.25 V from a 1 nm cap, of which an unknown share reached the interface (Van Elshocht et al., Journal of Vacuum Science and Technology B 27, 209, 2009). No measured shift was compared for Lu.", "limits": "There is no silicon channel, gate metal or fixed charge, and the layer was put at the interface by hand. The potentials have no explicit long-range electrostatics. PET-MAD's energies favour large dipoles more than r²SCAN's do, so it probably exaggerates differences between layers. The slab's free faces can set its gap. The melt's height is fixed by an assumed volume for each oxide, which the added thickness mostly repeats.", "note": "This is one small glass. Its step scatters from glass to glass by 0.6 to 1.2 V, depending on the layer, so only the mean of many is a prediction. A state's shares are as our DFT code divides it among the atoms, and another division would give other shares.", "caution": "Some of these results are doubtful; see the notes after them.", "zero_of_the_shifts": "The blank only adds HfO₂ to HfO₂, which should shift nothing, yet its vacuum step lies 0.26 ± 0.05 V from that of the stack with no layer, for an unknown cause. So the zero of these shifts is unsure by about that much, and those from the blank were mostly more negative than the measured ones.", "threshold_shift_of_all_cells_V": {"mean": -0.386, "standard_error": 0.072, "cells": 128, "mean_from_the_stack_with_no_layer": -0.121}, "r2SCAN": {"vacuum_step_hafnia_less_silica_eV": -1.253, "slab_gap_eV": 4.195, "highest_filled_state_shares": {"O": 0.95, "Si": 0.04, "Hf": 0.0, "Dy": 0.01, "Lu": 0.0}, "lowest_empty_state_shares": {"O": 0.42, "Si": 0.0, "Hf": 0.56, "Dy": 0.02, "Lu": 0.0}, "threshold_shift_V": 0.198, "largest_force_left_eV_per_angstrom": 0.104, "dopants": {"Dy": {"effective_coordination_number": 5.36, "oxygen_bond_angstrom": 2.28, "share_of_its_oxygens_on_Si": 0.57, "share_of_its_oxygens_on_Hf": 0.52}, "Lu": {"effective_coordination_number": 4.96, "oxygen_bond_angstrom": 2.209, "share_of_its_oxygens_on_Si": 0.55, "share_of_its_oxygens_on_Hf": 0.45}}, "Si_O_Si_bridges": 39, "oxygens_on_one_Si": 18, "O_O_bonds": 0}, "structure_from_the_learned_potentials": {"cell_angstrom": [10.5, 10.5, 29.0], "elements": "O Si O O O Si Si Si Si O O Si O O Si O O Si O O O Si O O O O O Si Si Si O O O O O Si O Si O Si O O O Si Si O O O Si Si O O Si O Si O O O O O O Si O O Si O O O O O O Si Hf O O Hf O Hf O Hf O O Hf O Hf O O O O O Hf Hf Hf O O Hf O O O Hf O Hf O Hf O O O O Hf Hf Hf Hf O Hf O O O Hf O O O O O Hf O Hf O O O O Hf O O O O Hf O O O O O Hf O O O O O Dy Lu O Lu Lu O Dy O Lu O O O O O Dy Dy O", "tags": "00010110100001111010110111100011010001011100000110011110100001100101011122221121112222111111222122112222111122111222211221212211111221112122221111111111111111111111", "positions_angstrom": [[9.705, 2.914, 5.216], [5.353, 4.503, 6.627], [2.316, 9.972, 5.741], [6.262, 3.742, 10.515], [0.91, 6.389, 7.557], [8.668, 6.09, 11.772], [4.136, 1.847, 13.348], [0.956, 6.766, 5.958], [2.194, 6.579, 13.541], [6.154, 0.969, 7.823], [7.594, 1.298, 5.654], [10.492, 2.656, 8.367], [0.578, 3.699, 7.271], [7.202, 8.692, 10.11], [4.956, 2.857, 10.895], [1.497, 7.322, 9.882], [2.261, 10.123, 10.196], [9.18, 1.547, 5.993], [4.877, 10.106, 10.185], [6.654, 5.392, 6.248], [1.139, 3.58, 11.638], [3.512, 10.259, 11.212], [1.204, 1.643, 8.744], [0.018, 2.341, 14.826], [7.113, 6.273, 12.234], [5.384, 2.178, 12.303], [9.178, 4.582, 11.852], [7.882, 5.614, 7.253], [3.874, 9.891, 6.278], [2.011, 6.292, 8.742], [9.394, 7.132, 12.767], [6.295, 6.346, 9.769], [5.508, 2.968, 6.11], [3.87, 8.995, 12.155], [10.183, 0.298, 5.643], [0.75, 9.684, 6.206], [4.953, 0.424, 5.575], [7.658, 7.337, 9.465], [9.308, 1.839, 7.591], [2.31, 4.563, 11.109], [10.278, 10.121, 10.196], [3.751, 3.865, 11.214], [0.666, 5.363, 5.134], [6.073, 1.426, 6.257], [3.725, 6.947, 6.44], [9.153, 5.271, 6.409], [5.13, 4.514, 8.248], [2.136, 4.864, 9.511], [10.06, 3.304, 11.38], [10.303, 4.247, 5.95], [4.221, 5.457, 5.982], [9.868, 3.175, 9.771], [0.963, 0.058, 9.224], [10.49, 10.418, 13.503], [6.316, 4.763, 9.306], [3.804, 10.355, 7.842], [9.577, 2.082, 12.314], [2.442, 7.147, 5.504], [4.506, 8.368, 6.203], [0.769, 9.697, 7.84], [0.193, 8.203, 5.741], [2.855, 9.41, 17.374], [4.549, 0.803, 14.516], [7.91, 7.113, 7.904], [4.909, 0.551, 8.792], [8.34, 9.076, 18.126], [7.689, 4.542, 8.474], [4.54, 1.939, 9.604], [3.37, 6.848, 8.036], [3.215, 1.022, 12.208], [8.944, 6.695, 10.263], [9.743, 1.327, 13.759], [0.932, 6.423, 23.427], [0.923, 2.421, 21.859], [0.931, 4.946, 22.043], [4.43, 1.169, 23.439], [4.441, 3.029, 18.413], [7.872, 9.808, 16.309], [2.681, 5.272, 23.859], [0.717, 2.589, 19.688], [9.929, 10.444, 16.52], [7.641, 5.927, 18.604], [6.179, 3.832, 22.333], [6.182, 0.02, 23.866], [0.928, 1.166, 23.439], [7.928, 10.199, 22.045], [5.924, 9.656, 16.023], [2.572, 3.367, 20.193], [2.527, 6.323, 19.649], [6.298, 8.589, 13.324], [3.06, 4.623, 18.582], [10.331, 10.469, 18.54], [7.93, 6.422, 23.43], [4.426, 7.67, 21.852], [0.93, 10.201, 22.038], [6.175, 4.31, 18.253], [2.678, 2.462, 23.814], [7.925, 2.422, 21.854], [9.648, 3.834, 20.199], [8.113, 7.719, 19.54], [6.182, 7.712, 23.807], [7.929, 1.17, 23.438], [4.431, 10.197, 22.05], [2.68, 3.83, 22.338], [8.794, 8.349, 15.202], [9.404, 1.124, 19.902], [9.861, 8.93, 20.171], [6.336, 6.227, 15.146], [6.179, 9.084, 22.335], [9.679, 9.086, 22.324], [9.438, 4.824, 18.409], [7.519, 7.251, 14.065], [7.414, 1.135, 17.13], [4.43, 6.417, 23.434], [2.673, 7.715, 23.804], [9.672, 2.466, 23.815], [7.925, 7.672, 21.844], [1.114, 7.734, 19.764], [1.342, 9.001, 18.079], [9.681, 5.277, 23.857], [4.429, 4.946, 22.044], [9.544, 4.29, 16.442], [9.68, 7.717, 23.794], [4.36, 7.557, 19.636], [4.426, 2.418, 21.854], [2.678, 9.083, 22.33], [10.421, 2.011, 17.795], [1.035, 4.256, 18.255], [10.038, 6.633, 19.099], [6.211, 8.298, 20.034], [7.574, 1.978, 19.836], [9.681, 0.022, 23.855], [6.18, 5.27, 23.858], [6.018, 0.868, 19.688], [2.49, 9.278, 15.789], [9.006, 2.264, 16.416], [2.675, 0.02, 23.858], [6.394, 3.662, 20.192], [7.929, 4.949, 22.042], [0.932, 7.671, 21.841], [6.177, 2.463, 23.808], [9.678, 3.834, 22.338], [3.124, 4.736, 16.586], [2.823, 8.872, 20.269], [7.998, 3.267, 18.204], [5.881, 3.547, 16.365], [3.598, 0.345, 17.667], [0.392, 8.387, 11.323], [0.414, 9.05, 14.971], [3.708, 6.746, 14.144], [4.656, 4.867, 15.093], [5.274, 1.319, 16.549], [1.547, 0.81, 19.415], [3.911, 1.346, 19.777], [1.489, 8.044, 13.324], [5.676, 8.049, 11.389], [2.328, 5.869, 12.06], [3.617, 3.2, 14.072], [8.379, 1.117, 14.685], [3.879, 8.252, 17.844], [4.838, 5.748, 18.771], [4.408, 8.963, 14.506], [1.182, 4.037, 15.735], [1.257, 5.708, 14.513]]}, "structure_after_r2SCAN": {"cell_angstrom": [10.5, 10.5, 29.0], "elements": "O Si O O O Si Si Si Si O O Si O O Si O O Si O O O Si O O O O O Si Si Si O O O O O Si O Si O Si O O O Si Si O O O Si Si O O Si O Si O O O O O O Si O O Si O O O O O O Si Hf O O Hf O Hf O Hf O O Hf O Hf O O O O O Hf Hf Hf O O Hf O O O Hf O Hf O Hf O O O O Hf Hf Hf Hf O Hf O O O Hf O O O O O Hf O Hf O O O O Hf O O O O Hf O O O O O Hf O O O O O Dy Lu O Lu Lu O Dy O Lu O O O O O Dy Dy O", "tags": "00010110100001111010110111100011010001011100000110011110100001100101011122221121112222111111222122112222111122111222211221212211111221112122221111111111111111111111", "positions_angstrom": [[9.705, 2.914, 5.216], [5.353, 4.503, 6.627], [2.316, 9.972, 5.741], [6.338, 3.64, 10.478], [0.91, 6.389, 7.557], [8.848, 5.901, 11.734], [4.078, 1.73, 13.299], [0.956, 6.766, 5.958], [2.338, 6.483, 13.398], [6.154, 0.969, 7.823], [7.594, 1.298, 5.654], [10.492, 2.656, 8.367], [0.578, 3.699, 7.271], [7.389, 8.572, 10.203], [5.002, 2.825, 10.888], [1.521, 7.298, 9.898], [2.311, 10.063, 10.136], [9.18, 1.547, 5.993], [4.945, 10.057, 10.132], [6.654, 5.392, 6.248], [1.295, 3.297, 11.475], [3.566, 10.168, 11.141], [1.204, 1.643, 8.744], [0.219, 2.057, 14.531], [7.293, 5.972, 12.23], [5.354, 2.179, 12.331], [9.467, 4.446, 11.955], [7.882, 5.614, 7.253], [3.874, 9.891, 6.278], [2.011, 6.292, 8.742], [9.525, 7.032, 12.666], [6.327, 6.292, 9.801], [5.508, 2.968, 6.11], [4.001, 8.943, 12.098], [10.183, 0.298, 5.643], [0.75, 9.684, 6.206], [4.953, 0.424, 5.575], [7.752, 7.222, 9.491], [9.308, 1.839, 7.591], [2.348, 4.433, 10.996], [10.312, 10.15, 10.194], [3.866, 3.923, 11.137], [0.666, 5.363, 5.134], [6.073, 1.426, 6.257], [3.725, 6.947, 6.44], [9.153, 5.271, 6.409], [5.13, 4.514, 8.248], [2.141, 4.819, 9.43], [10.184, 3.138, 11.324], [10.303, 4.247, 5.95], [4.221, 5.457, 5.982], [9.85, 3.191, 9.741], [0.988, 0.054, 9.214], [10.561, 10.084, 13.256], [6.325, 4.714, 9.308], [3.804, 10.355, 7.842], [9.659, 1.847, 12.127], [2.442, 7.147, 5.504], [4.506, 8.368, 6.203], [0.769, 9.697, 7.84], [0.193, 8.203, 5.741], [3.04, 9.184, 17.103], [4.572, 0.705, 14.438], [7.91, 7.113, 7.904], [4.909, 0.551, 8.792], [8.533, 8.904, 17.839], [7.689, 4.542, 8.474], [4.525, 1.906, 9.628], [3.37, 6.848, 8.036], [3.225, 0.918, 12.136], [9.006, 6.447, 10.195], [9.894, 1.034, 13.526], [1.162, 6.14, 23.051], [1.153, 2.138, 21.483], [1.161, 4.663, 21.667], [4.66, 0.886, 23.063], [4.672, 2.754, 18.025], [8.069, 9.676, 16.03], [2.911, 4.989, 23.483], [0.943, 2.34, 19.324], [10.16, 10.2, 16.223], [7.884, 5.72, 18.249], [6.409, 3.549, 21.957], [6.412, -0.262, 23.489], [1.158, 0.883, 23.063], [8.158, 9.916, 21.669], [6.125, 9.574, 15.799], [2.82, 3.087, 19.837], [2.76, 6.067, 19.297], [6.453, 8.368, 13.256], [3.312, 4.365, 18.256], [10.525, 10.213, 18.236], [8.16, 6.139, 23.054], [4.656, 7.386, 21.475], [1.16, 9.918, 21.661], [6.451, 4.153, 17.892], [2.908, 2.18, 23.437], [8.155, 2.139, 21.477], [9.905, 3.622, 19.822], [8.34, 7.497, 19.186], [6.412, 7.429, 23.431], [8.159, 0.887, 23.061], [4.661, 9.914, 21.674], [2.91, 3.547, 21.961], [8.939, 8.078, 15.099], [9.62, 0.901, 19.574], [10.09, 8.671, 19.825], [6.484, 6.05, 15.151], [6.409, 8.801, 21.959], [9.909, 8.804, 21.947], [9.72, 4.622, 18.037], [7.651, 7.013, 13.994], [7.703, 0.96, 17.007], [4.66, 6.134, 23.058], [2.903, 7.432, 23.428], [9.902, 2.183, 23.439], [8.155, 7.389, 21.468], [1.346, 7.462, 19.409], [1.536, 8.742, 17.757], [9.911, 4.994, 23.481], [4.659, 4.663, 21.668], [9.829, 4.088, 16.075], [9.91, 7.434, 23.418], [4.593, 7.318, 19.274], [4.656, 2.135, 21.478], [2.908, 8.8, 21.953], [10.629, 1.78, 17.472], [1.302, 3.993, 17.89], [10.277, 6.444, 18.658], [6.434, 8.058, 19.687], [7.782, 1.719, 19.39], [9.911, -0.261, 23.479], [6.41, 4.987, 23.482], [6.205, 0.627, 19.286], [2.642, 9.094, 15.527], [9.236, 2.101, 16.122], [2.905, -0.263, 23.482], [6.622, 3.4, 19.792], [8.159, 4.666, 21.666], [1.162, 7.388, 21.464], [6.407, 2.18, 23.432], [9.908, 3.551, 21.962], [3.376, 4.594, 16.287], [3.052, 8.618, 19.892], [8.255, 3.126, 17.829], [6.119, 3.335, 16.012], [3.78, 0.102, 17.406], [0.396, 8.412, 11.33], [0.556, 8.732, 14.821], [3.915, 6.584, 13.849], [4.86, 4.698, 14.82], [5.491, 1.176, 16.422], [1.746, 0.55, 19.084], [4.099, 1.099, 19.466], [1.696, 7.953, 13.13], [5.761, 7.944, 11.347], [2.24, 5.685, 11.982], [3.423, 3.046, 13.984], [8.533, 0.849, 14.472], [4.095, 8.011, 17.474], [5.076, 5.51, 18.467], [4.562, 8.861, 14.381], [1.485, 3.817, 15.358], [1.426, 5.755, 14.515]]}, "notes_on_the_results": {"known_limit": "Where our DFT code holds a lanthanide's 4f shell in the core, it uses pslibrary's PAW files with an added f projector. That projector was set by agreement with VASP, so a repeat in VASP isn't wholly independent. "}, "run_times": ["melt and quench of 2 cells with the learned potential PET-MAD, 64 runs (164 atoms): 3,044 to 5,144 s each on 4 vCPUs (AMD EPYC).", "r²SCAN relaxation in our DFT code, 128 runs (164 atoms): 127 to 1,263 s each on 16 vCPUs (AMD EPYC, Intel Xeon).", "HSE06 single point in our DFT code, 4 runs (164 atoms): 567 to 900 s each on 16 vCPUs (AMD EPYC)."]}